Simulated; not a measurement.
{"reaction": "BMe2(OMe) → BHMe2 + HCHO", "what": "β-Hydride elimination from OMe in methoxydimethylborane, in the gas", "ligands": {"Me": "methyl", "OMe": "methoxo"}, "about": "Each species is calculated as one uncharged molecule in vacuum, in its lowest form found, whatever its form in a real solid, liquid or vapour. Molecules are chosen to fill series, and some have never been made.", "series": ["β-Hydride elimination from OMe in MMe2(OMe), in the gas", "β-Hydride elimination from X in BMe2X, in the gas", "β-Hydride elimination from OMe in B(OMe)Z2, in the gas"], "method": {"program": "The DFT code, in Gaussian basis sets, with all electrons and scalar relativity (X2C).", "structures": "Shapes, conformers and spins were searched with the learned potential OrbMol-v2. The lowest few of each spin were then relaxed in PBE0-D3(BJ), which also gave the harmonic vibrations. That used x2c-TZVPPall on C and H, and the energies' basis on other atoms.", "energies": "Single points on those structures, each with a search for lower electronic states, in x2c-TZVPPall (quadruple zeta from K on) with added diffuse functions, and with no counterpoise correction. Open shells are unrestricted, and so is a singlet where that lowers it. Each species has the spin that is lowest in ωB97M-V, which is the main method. ωB97M(2) is a double hybrid.", "CCSD(T)": "On restricted Hartree–Fock orbitals, in x2c-TZVPPall, plus MP2's change on going to x2c-QZVPPall with added diffuse functions. Hf to Hg instead have cc-pwCVTZ-PP and cc-pwCVQZ-PP, with core potentials. The valence is correlated, with any shells just under it, and the rest is frozen. It isn't extrapolated to a complete basis.", "thermal_terms": "An ideal gas at 1 bar, of rigid rotors with PBE0-D3(BJ)'s unscaled harmonic vibrations. The entropy of modes under about 100 cm⁻¹ is damped by Grimme's formula. Only one conformer counts, so entropies and free energies of floppy molecules are rough. All the methods share these terms, and the spin–orbit shift.", "charges_and_bond_orders": "Intrinsic charges and spin populations come from the DFT code's own form of intrinsic atomic orbitals, and bond orders are Wiberg–Mayer indices in similar orbitals.", "spin_orbit_coupling": "Only degenerate radicals' first-order lowering is counted, from their PBE0 orbitals, or for a free atom from the DFT code's built-in PBE atom."}, "check_against_measurements": "This kind of step is unchecked, as the check had no such case. On 16 measured enthalpies of reductive elimination (of H2, CH4, SiH4 or a halogen, mostly from groups 13 and 14), ωB97M-V is off by a mean of 11 kJ/mol (3.7%), and passes the marks that were set beforehand.", "check_of_the_search": "Of 139 random reactions that were searched again, with 2.5 times the effort and other random starts, 0 of 263 species and 2 of 32 saddles came out over 4 kJ/mol lower. The largest fall in a barrier was 41 kJ/mol (13%). The reaction enthalpies moved by a mean of 0.1 kJ/mol (0.04%). That leaves out 1 whose repeat hadn't ended.", "products_less_reactants": {"enthalpy_at_298_K_kJ_per_mol": {"ωB97M-V": 231.8, "PBE0-D3(BJ)": 239.4, "r²SCAN-D4": 237.2, "ωB97M(2)": 230.8, "CCSD(T)": 229.9}, "agreement": "The 5 values agree on its sign. They span 10 kJ/mol, or 4% of ωB97M-V's.", "its_parts_kJ_per_mol": {"ωB97M-V electronic energy": 251.8, "spin–orbit shift": 0.0, "PBE0-D3(BJ) zero-point energy": -23.8, "heating to 298 K": 3.8}, "PBE0-D3(BJ)_entropy_at_298_K_J_per_mol_K": 161, "ωB97M-V_Gibbs_energy_at_1_bar_kJ_per_mol": {"298 K": 184, "500 K": 151, "700 K": 118}, "D3(BJ)_dispersion's_part_of_PBE0's_value_kJ_per_mol": 6.6}, "barrier": {"path": "One step, in the reactant's spin, in which a hydrogen moves from the ligand's β carbon to the centre, through a four-membered ring. No other mechanism was searched, and one may be faster.", "search": "It's the lowest found in 16 tries with the learned potential OrbMol-v2, refined in PBE0-D3(BJ). It was followed downhill to both sides in PBE0-D3(BJ) too.", "check_against_measurements": "This reaction counts as unchecked, as the check had too few cases like it. A check on 9 measured activation energies (of β-hydride elimination from alkyls of B, Al and Ga, and of the decay of SiH4, Si2H6 and GeH4) missed its marks, as only 5 gave a saddle in PBE0. With ωB97M-V added for such saddles, 9 of the same cases give one, and ωB97M-V is off by a mean of 10 kJ/mol (6.3%), and most on Si2H6, whose saddle lies under its products. Its changes between like molecules are 83% off, and too few are clear for a verdict.", "from_the_separate_reactants_to_the_saddle_without_tunnelling": {"enthalpy_at_298_K_kJ_per_mol": {"ωB97M-V": 248.0, "PBE0-D3(BJ)": 248.1, "r²SCAN-D4": 241.7, "ωB97M(2)": 248.7, "CCSD(T)": 249.0}, "agreement": "The 5 values agree on its sign. They span 7 kJ/mol, or 3% of ωB97M-V's.", "its_parts_kJ_per_mol": {"ωB97M-V electronic energy": 262.3, "spin–orbit shift": 0.0, "PBE0-D3(BJ) zero-point energy": -13.6, "heating to 298 K": -0.7}, "PBE0-D3(BJ)_entropy_at_298_K_J_per_mol_K": -6, "ωB97M-V_Gibbs_energy_at_1_bar_kJ_per_mol": {"298 K": 250, "500 K": 250, "700 K": 251}, "D3(BJ)_dispersion's_part_of_PBE0's_value_kJ_per_mol": -2.2}, "saddle_in_PBE0-D3(BJ)": {"imaginary_wavenumber_cm⁻¹": 267, "breaking": [{"bond": "C–H", "length_Å": 1.973, "order": 0.08}, {"bond": "B–O", "length_Å": 2.079, "order": 0.24}], "forming": [{"bond": "B–H", "length_Å": 1.234, "order": 0.83}], "moving_hydrogen's_intrinsic_charge_e": 0.01, "centre's_intrinsic_charge_e": 0.2, "atoms_Å": "B 0.000 0.000 0.000; C 0.900 -0.987 0.822; H 1.842 -0.532 1.134; H 0.351 -1.255 1.733; H 1.121 -1.922 0.304; C -0.197 1.520 0.332; H -0.639 2.098 -0.482; H 0.731 2.005 0.638; H -0.892 1.587 1.178; C 0.208 -0.337 -2.189; O 1.192 0.191 -1.692; H 0.142 -1.429 -2.321; H -0.942 -0.529 -0.597; H -0.597 0.259 -2.650"}}, "rates": {"method": "Transition-state theory for this one path, with no tunnelling or recrossing. It's capped where the step or its reverse would outrun the collisions of hard spheres 5 Å across. It's the forward rate alone, in the high-pressure limit, so a small molecule at a reactor's pressure can be far slower, and a surface far faster. The rates aren't checked against measurements, and an error of 10 kJ/mol changes one 8-fold at 300 °C. The methods share their entropies, whose error can be tenfold too, and isn't in the spread.", "200 °C": {"log10_of_the_rate_per_s": {"ωB97M-V": -14.6, "PBE0-D3(BJ)": -14.6, "r²SCAN-D4": -13.9, "ωB97M(2)": -14.7, "CCSD(T)": -14.7}, "spread_across_methods_in_powers_of_ten": 0.8, "in_ωB97M-V": {"set_by": "the saddle", "ΔH_kJ_per_mol": 248, "log10_of_the_prefactor_of_exp(−ΔH/RT)_per_s": 12.7}}, "300 °C": {"log10_of_the_rate_per_s": {"ωB97M-V": -9.7, "PBE0-D3(BJ)": -9.8, "r²SCAN-D4": -9.2, "ωB97M(2)": -9.8, "CCSD(T)": -9.8}, "spread_across_methods_in_powers_of_ten": 0.7, "in_ωB97M-V": {"set_by": "the saddle", "ΔH_kJ_per_mol": 248, "log10_of_the_prefactor_of_exp(−ΔH/RT)_per_s": 12.8}}, "400 °C": {"log10_of_the_rate_per_s": {"ωB97M-V": -6.3, "PBE0-D3(BJ)": -6.3, "r²SCAN-D4": -5.8, "ωB97M(2)": -6.3, "CCSD(T)": -6.4}, "spread_across_methods_in_powers_of_ten": 0.6, "in_ωB97M-V": {"set_by": "the saddle", "ΔH_kJ_per_mol": 247, "log10_of_the_prefactor_of_exp(−ΔH/RT)_per_s": 12.9}}}, "species": [{"species": "BMe2(OMe)", "name": "methoxydimethylborane", "formula": "C3H9BO", "spin": "singlet", "starts_relaxed": {"by the learned potential": 24, "by DFT, until clearly higher": 1}, "in_PBE0-D3(BJ)": {"bonds_to_the_centre": [{"ligand": "Me", "count": 2, "distances_Å": {"B–C": 1.568}, "bond_order": 1.01, "relaxed_force_constant_N_per_m": 376, "ligand's_intrinsic_charge_e": -0.15}, {"ligand": "OMe", "count": 1, "distances_Å": {"B–O": 1.361}, "bond_order": 1.2, "relaxed_force_constant_N_per_m": 617, "ligand's_intrinsic_charge_e": -0.18}], "angles_degrees": {"C–B–C": [123], "C–B–O": [116, 121]}, "centre's_charge_e": {"intrinsic": 0.49, "Bader": 2.12}, "dipole_moment_D": 1.32, "highest_filled_level_eV": -8.1, "orbital_gap_eV": 7.89, "zero_point_energy_kJ_per_mol": 315.4, "entropy_at_298_K_J_per_mol_K": 347, "strongest_harmonic_infrared_bands_[cm⁻¹,km/mol]": [[1164, 56], [1341, 157], [1377, 326], [1503, 80], [3136, 69]], "atoms_Å": "B 0.000 0.000 0.000; C 0.971 -0.679 1.028; H 1.797 -0.005 1.275; H 0.452 -0.862 1.974; H 1.385 -1.622 0.671; C -0.702 1.382 0.281; H -0.399 2.131 -0.460; H -0.472 1.782 1.268; H -1.791 1.305 0.194; C -1.062 -0.172 -2.174; O -0.210 -0.669 -1.166; H -1.023 -0.864 -3.015; H -2.095 -0.103 -1.823; H -0.743 0.816 -2.516"}}, {"species": "BHMe2", "name": "dimethylborane", "formula": "C2H7B", "spin": "singlet", "starts_relaxed": {"by the learned potential": 16, "by DFT, until clearly higher": 1}, "in_PBE0-D3(BJ)": {"bonds_to_the_centre": [{"ligand": "H", "count": 1, "distances_Å": {"B–H": 1.204}, "bond_order": 0.96, "relaxed_force_constant_N_per_m": 354, "ligand's_intrinsic_charge_e": 0.0}, {"ligand": "Me", "count": 2, "distances_Å": {"B–C": 1.557}, "bond_order": 1.06, "relaxed_force_constant_N_per_m": 380, "ligand's_intrinsic_charge_e": -0.13}], "angles_degrees": {"C–B–C": [123], "C–B–H": [118]}, "centre's_charge_e": {"intrinsic": 0.25, "Bader": 1.98}, "dipole_moment_D": 0.44, "highest_filled_level_eV": -8.64, "orbital_gap_eV": 8.03, "zero_point_energy_kJ_per_mol": 221.5, "entropy_at_298_K_J_per_mol_K": 289, "strongest_harmonic_infrared_bands_[cm⁻¹,km/mol]": [[982, 35], [1219, 42], [1331, 179], [2558, 161], [3132, 37]], "atoms_Å": "B 0.000 0.000 0.000; H 0.677 -0.490 -0.867; C 0.039 -0.641 1.418; H 0.971 -0.278 1.878; H 0.131 -1.729 1.409; H -0.776 -0.343 2.082; C -0.872 1.241 -0.353; H -1.757 0.836 -0.868; H -1.240 1.805 0.506; H -0.407 1.918 -1.073"}}, {"species": "HCHO", "name": "formaldehyde", "formula": "CH2O", "smiles": "C=O", "spin": "singlet"}], "run_times": ["search over shapes, conformers and spins, with the learned potential OrbMol-v2, 3 runs (4 to 14 atoms): 12 to 51 s each on 4 vCPUs (AMD EPYC, Intel Xeon).", "PBE0-D3(BJ) relaxations and vibrations, in the DFT code, 3 runs (4 to 14 atoms): 8 to 72 s each on 4 vCPUs (AMD EPYC).", "single points in four functionals, with PBE0's charges and bond orders, in the DFT code, 4 runs (4 to 14 atoms): 11 to 72 s each on 4 vCPUs (AMD EPYC).", "CCSD(T) in a triple-zeta basis, and MP2 in a quadruple-zeta one, in the DFT code, 2 runs (14 atoms): 29 to 49 s each on 16 vCPUs (AMD EPYC).", "CCSD(T) in a triple-zeta basis, and MP2 in a quadruple-zeta one, in the DFT code (10 atoms): 8 s on 8 vCPUs (AMD EPYC).", "CCSD(T) in a triple-zeta basis, and MP2 in a quadruple-zeta one, in the DFT code (4 atoms): 4 s on 4 vCPUs (AMD EPYC).", "search for the saddle point, with the learned potential OrbMol-v2 (14 atoms): 111 s on 4 vCPUs (AMD EPYC).", "PBE0-D3(BJ) saddle search and vibrations, in the DFT code (14 atoms): 196 s on 4 vCPUs (AMD EPYC)."]}